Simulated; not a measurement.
{"formula": "YCrO3", "space_group": "Pnma", "property": "band gap and magnetic moments under pressure", "method": {"name": "r²SCAN+U (U = 1 eV on Cr), from cells of slightly less and more volume with the shape and atoms relaxed, at 0 K", "program": "dft", "known_error": "In our tests of r²SCAN on nine mostly stiff crystals without moments, the gap's dE/d ln V was on average 1.0 eV from the measured one and its dE/dP 7 meV per GPa, though a soft crystal's error per GPa can be many times that, and those tests say nothing of a magnet's slopes."}, "notes": ["The remaining notes are on the crystal's structure and ground state.", "In our tests on oxides, the gap in r²SCAN with a U missed measured ones by 0.5 eV on average, and was about as often too wide as too narrow.", "r²SCAN+U can choose the wrong magnetic order, or give one to a crystal that really has none."], "caution": "Some of these results are doubtful; see the notes after them.", "values": {"gap_slope_with_pressure_meV_per_GPa": 3.4, "gap_slope_with_log_volume_eV": -0.71, "least_direct_gap_slope_with_log_volume_eV": null, "log_moment_slope_with_log_volume": 0.25, "hydrostatic_bulk_modulus_GPa": 206}, "measured": ["The measured bulk modulus is 208.4 GPa, by x-ray diffraction under pressure, on a powder (Ardit and Cruciani, 2010).", "A bulk modulus that is fitted to volumes under pressure depends on how fast the fit lets it rise with pressure, and can be off by several per cent. At room temperature it also tends to lie below its value at 0 K.", "Measured: bulk modulus 208 GPa (GdFeO3-type perovskite, isothermal, from high-pressure compression).", "Measured: bulk modulus 208.4 GPa."], "structure": {"cell": {"a": 5.532, "b": 7.548, "c": 5.246}, "sites": [["Y", "4c", 0.0671, 0.25, 0.4822], ["Cr", "4a", 0, 0, 0], ["O", "4c", 0.4638, 0.25, 0.6065], ["O", "8d", 0.1984, 0.5545, 0.6937]], "relaxed_in": "r²SCAN+U (U = 1 eV on Cr)", "starting_structure": "a calculated one from the Materials Project"}, "ground_state": {"method": "r²SCAN+U", "program": "dft", "energy_above_hull_meV_per_atom": 0, "band_gap_eV": 2.99, "magnetic_order": "antiferromagnetic"}, "notes_on_the_results": {"notes": ["With 2% less and more volume (steps of 0.02 in ln V), and the shape and atoms relaxed, in the same magnetic order, the pressure changes by +4.31 and −3.95 GPa, which is a bulk modulus of 206 GPa. Each 1% of volume changes a by 0.29%, b by 0.35% and c by 0.35%.", "The r²SCAN+U gap changes by +12 meV when squeezed and by −16 meV when stretched, so dE/d ln V is −0.71 eV and dE/dP is 3.4 meV per GPa.", "The least direct gap changes by +18 meV when squeezed and by −26 meV when stretched. Those make no single slope. The squeezed side alone gives a dE/d ln V of −0.89 eV and the stretched side −1.30, and neither counts as a result.", "The integral of the spin density's size, which is 0.60 μB per atom, changes by −0.50% when squeezed and by +0.51% when stretched, so d ln m/d ln V is 0.25.", "A slope of under 1 eV in the volume is within the method's error, so even its sign is unsure."]}, "run_times": {"this_property": ["r²SCAN+U relaxation in a fixed cell, 8 runs (20 atoms, 200 k-points, spin-polarised): from 22 s (1 step) to 45 s (4 steps) on 16 vCPUs (AMD EPYC), summing to 4.7 min.", "r²SCAN+U single point with band energies, 3 runs (20 atoms, 200 k-points, spin-polarised): from 21 s to 24 s (both of those: bands at 75 k-points) on 16 vCPUs (AMD EPYC), summing to 69 s.", "Together these used 93 vCPU-minutes."]}}